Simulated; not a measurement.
{"material": "amorphous Al₀.₉La₀.₁O₁.₅ on GaN", "family": "amorphous insulators on GaN and silicon carbide", "design": {"channel": "GaN", "host": "Al", "guest": "La", "share": 0.1, "nitrogen": 0}, "what": "one cell of amorphous Al₀.₉La₀.₁O₁.₅", "formula": "Al43La5O72", "method": "Quenched from the melt with the learned potential PET-MAD, which also gave the vibrations, and relaxed with its cell in r²SCAN (our DFT code). The gap with vibrations is from one snapshot, so its difference from the gap at rest is noisy. A gap is at Γ. It passes over one filled level for every 20 anions, and up to as many empty ones that are spread over fewer than ten atoms. Our DFT code is version 0.2.0, and VASP is version 6.6.1, in our patched build r10. PET-MAD gives forces in two ways, as the gradient of its energy and by a quicker direct prediction, which needn't agree with it. This cell was quenched with the gradient, and the glasses in the method's own check against measurements with the direct forces. The optical permittivity is from r²SCAN in VASP.", "check_against_measurements": {"summary": "Barriers for holes were compared with 18 photoemission values from three groups, mostly of simple oxides on GaN. A change of insulator within one group's values was 0.63 eV off, against 1.03 eV for predicting no change, but among the metal oxides alone it was hardly better than predicting no change. Barriers for electrons failed the same check (1.6 eV off, no better than no change), and oxynitrides, the interface's own dipole and the other properties are unchecked.", "properties": {"barrier for holes": {"bar": "missed, with an error in a change of 0.63 eV, where 0.5 was allowed and predicting no change gives 1.03", "least_change_taken_as_resolved": "0.65 eV"}}, "failed": {"barrier for electrons": "an error in a change of 1.63 eV, against a bar of 0.50 and 1.60 for predicting no change"}}, "known_limit": "Against 12 measured cases on GaN and SiC, ten of this method's conduction edges were within about 0.8 eV, as often high as low. MgO's was about 3 eV too low, and that of an oxide of Al and Ti 1.5 eV too high. So a change in the barrier for electrons between insulators was no better than predicting none.", "caveats": ["By our own rule, a cell is partly crystallised if its cations' strongest Bragg peak is over half a perfect crystal's. Glassy ones have 0.15 to 0.4 of it, and some lie between.", "The hybrid's gaps of these glasses can miss those of real films by about 2 eV either way. Silica's is 9.9 eV against a measured 8.9 (Afanas'ev and Stesmans, 2000), and MgO's barriers on GaN are 2.3 eV for holes and 0.1 for electrons, against a measured 1.2 and 2.8 (Supardan and colleagues, 2019)."], "quench_ps": 13.8, "partly_crystallised": false, "density_g_cm3": 3.392, "optical_permittivity_zz": 2.858, "gap_ev": {"r2scan": 4.48, "hse06": 5.58, "dielectric_dependent_pbe0": 7.312, "dielectric_dependent_pbe0_with_vibrations": 7.212}, "cations": {"Al": {"anions_around": 4.372, "median_bond_angstrom": 1.798}, "La": {"anions_around": 7.2, "median_bond_angstrom": 2.495}}, "largest_force_left_ev_angstrom": 0.041, "structure_from_learned_potential": {"lattice_angstrom": [[11.387, 0.0, 0.0], [0.0, 11.387, 0.0], [0.0, 0.0, 11.387]], "sites_fractional": [["O", 0.6225, 0.6976, 0.1067], ["Al", 0.2022, 0.3725, 0.0231], ["Al", 0.092, 0.4684, 0.2441], ["Al", 0.9607, 0.7879, 0.634], ["Al", 0.8101, 0.2031, 0.6321], ["O", 0.4248, 0.9306, 0.312], ["O", 0.734, 0.5956, 0.3181], ["O", 0.7457, 0.0607, 0.6266], ["O", 0.0682, 0.1979, 0.5975], ["Al", 0.3064, 0.7172, 0.8208], ["O", 0.3671, 0.471, 0.6236], ["Al", 0.3478, 0.5439, 0.2494], ["O", 0.0947, 0.3237, 0.897], ["O", 0.6052, 0.1916, 0.1943], ["Al", 0.5905, 0.1831, 0.0353], ["Al", 0.3961, 0.3795, 0.4704], ["O", 0.8964, 0.7686, 0.2426], ["Al", 0.5595, 0.5909, 0.8573], ["O", 0.4431, 0.0618, 0.5232], ["Al", 0.2214, 0.9033, 0.6944], ["O", 0.6458, 0.0823, 0.3934], ["O", 0.5208, 0.3299, 0.0647], ["O", 0.3025, 0.457, 0.1216], ["O", 0.9117, 0.7422, 0.4946], ["O", 0.2383, 0.2303, 0.0725], ["O", 0.8366, 0.8465, 0.6918], ["Al", 0.1669, 0.6839, 0.396], ["O", 0.4974, 0.6491, 0.5857], ["Al", 0.2949, 0.427, 0.7576], ["O", 0.7073, 0.619, 0.8738], ["O", 0.2288, 0.2885, 0.7167], ["O", 0.5606, 0.7391, 0.3373], ["Al", 0.7704, 0.9656, 0.7506], ["O", 0.3874, 0.6923, 0.1976], ["O", 0.9662, 0.9925, 0.4224], ["O", 0.5941, 0.8722, 0.5839], ["O", 0.8466, 0.174, 0.2597], ["O", 0.4754, 0.1022, 0.9652], ["Al", 0.6055, 0.6224, 0.2408], ["Al", 0.2765, 0.2625, 0.32], ["O", 0.6705, 0.9176, 0.8578], ["O", 0.2725, 0.056, 0.6933], ["Al", 0.8302, 0.2169, 0.8875], ["Al", 0.6891, 0.3652, 0.5012], ["Al", 0.5357, 0.4982, 0.6224], ["La", 0.6187, 0.9395, 0.2235], ["Al", 0.2054, 0.0975, 0.147], ["Al", 0.7489, 0.6713, 0.0149], ["Al", 0.3431, 0.6216, 0.534], ["O", 0.2881, 0.2637, 0.4813], ["O", 0.3134, 0.7406, 0.4285], ["O", 0.8552, 0.3901, 0.9027], ["O", 0.8873, 0.9789, 0.0999], ["Al", 0.0619, 0.2947, 0.7303], ["O", 0.4699, 0.2024, 0.7428], ["O", 0.0376, 0.4402, 0.6846], ["Al", 0.4857, 0.8078, 0.6787], ["Al", 0.9278, 0.1185, 0.1419], ["O", 0.6976, 0.5082, 0.5774], ["O", 0.5347, 0.3696, 0.5326], ["O", 0.9089, 0.2378, 0.7473], ["O", 0.0908, 0.8809, 0.6137], ["Al", 0.4501, 0.7224, 0.0541], ["Al", 0.9731, 0.3608, 0.9935], ["O", 0.8392, 0.0553, 0.8629], ["Al", 0.2007, 0.8503, 0.9929], ["Al", 0.1098, 0.575, 0.6724], ["O", 0.3257, 0.7882, 0.6624], ["O", 0.6708, 0.2352, 0.9014], ["O", 0.2138, 0.039, 0.4739], ["O", 0.2953, 0.1171, 0.2758], ["La", 0.702, 0.7051, 0.4957], ["O", 0.3702, 0.522, 0.4097], ["Al", 0.9387, 0.829, 0.1043], ["O", 0.2331, 0.577, 0.7754], ["Al", 0.4251, 0.4411, 0.0285], ["Al", 0.4382, 0.068, 0.6728], ["O", 0.1917, 0.5825, 0.2807], ["La", 0.3014, 0.154, 0.8925], ["La", 0.9989, 0.2029, 0.3957], ["O", 0.9923, 0.6614, 0.7137], ["O", 0.473, 0.7076, 0.8034], ["Al", 0.8667, 0.6065, 0.2407], ["O", 0.2345, 0.9971, 0.0341], ["Al", 0.9106, 0.8482, 0.3789], ["Al", 0.2197, 0.1728, 0.5904], ["O", 0.5113, 0.501, 0.2188], ["Al", 0.5446, 0.3429, 0.2304], ["O", 0.8452, 0.5838, 0.0915], ["Al", 0.5899, 0.2919, 0.7783], ["O", 0.2001, 0.8474, 0.8341], ["O", 0.662, 0.3429, 0.3446], ["O", 0.0931, 0.8151, 0.3736], ["O", 0.3101, 0.7358, 0.9776], ["Al", 0.7068, 0.1973, 0.314], ["O", 0.8187, 0.2671, 0.4916], ["O", 0.754, 0.8879, 0.4012], ["Al", 0.5361, 0.9618, 0.923], ["O", 0.9119, 0.2191, 0.0255], ["O", 0.6677, 0.0366, 0.0475], ["O", 0.6992, 0.3017, 0.6718], ["O", 0.4154, 0.3225, 0.3163], ["Al", 0.3558, 0.0364, 0.3999], ["O", 0.1446, 0.3349, 0.3037], ["O", 0.1779, 0.6126, 0.5389], ["Al", 0.1012, 0.9362, 0.4667], ["O", 0.9649, 0.5137, 0.3074], ["O", 0.4779, 0.5759, 0.9844], ["Al", 0.4139, 0.78, 0.3232], ["O", 0.4956, 0.8693, 0.0389], ["O", 0.3273, 0.3888, 0.9094], ["O", 0.0784, 0.8053, 0.0636], ["Al", 0.6767, 0.9823, 0.5044], ["O", 0.4644, 0.9485, 0.7708], ["La", 0.8404, 0.5064, 0.7469], ["Al", 0.7816, 0.9588, 0.976], ["O", 0.5517, 0.4544, 0.7762], ["O", 0.0705, 0.4281, 0.0922], ["O", 0.8213, 0.8068, 0.0008], ["O", 0.0657, 0.1105, 0.2051]]}, "structure_after_r2scan": {"lattice_angstrom": [[11.735, -0.108, -0.05], [-0.108, 11.05, -0.198], [-0.05, -0.198, 11.357]], "sites_fractional": [["O", 0.6472, 0.7094, 0.1257], ["Al", 0.2008, 0.3756, 0.0185], ["Al", 0.096, 0.4713, 0.2452], ["Al", 0.9622, 0.7907, 0.6282], ["Al", 0.8094, 0.2029, 0.6319], ["O", 0.4299, 0.9349, 0.3067], ["O", 0.7407, 0.5968, 0.3226], ["O", 0.7485, 0.0557, 0.6235], ["O", 0.071, 0.192, 0.5943], ["Al", 0.3046, 0.7141, 0.8173], ["O", 0.3705, 0.4761, 0.6288], ["Al", 0.3514, 0.5427, 0.2552], ["O", 0.0918, 0.3318, 0.8929], ["O", 0.6154, 0.1957, 0.1908], ["Al", 0.5934, 0.1829, 0.0334], ["Al", 0.3991, 0.3805, 0.4744], ["O", 0.8991, 0.772, 0.2385], ["Al", 0.5559, 0.5938, 0.8688], ["O", 0.4412, 0.062, 0.5197], ["Al", 0.2229, 0.8973, 0.6858], ["O", 0.6469, 0.0863, 0.3903], ["O", 0.516, 0.326, 0.0655], ["O", 0.3061, 0.4547, 0.1245], ["O", 0.9129, 0.7467, 0.4866], ["O", 0.2302, 0.2294, 0.0658], ["O", 0.833, 0.8324, 0.6866], ["Al", 0.1773, 0.6887, 0.3986], ["O", 0.5031, 0.654, 0.59], ["Al", 0.2961, 0.4259, 0.7578], ["O", 0.7008, 0.6126, 0.8841], ["O", 0.2263, 0.2871, 0.7161], ["O", 0.5608, 0.7381, 0.3461], ["Al", 0.7633, 0.9554, 0.7436], ["O", 0.3866, 0.6943, 0.2019], ["O", 0.9686, 0.9973, 0.4192], ["O", 0.5944, 0.8769, 0.5871], ["O", 0.8473, 0.1834, 0.26], ["O", 0.4791, 0.0969, 0.9657], ["Al", 0.6136, 0.6238, 0.247], ["Al", 0.2757, 0.2648, 0.3213], ["O", 0.667, 0.9028, 0.8492], ["O", 0.2771, 0.052, 0.6892], ["Al", 0.8304, 0.2187, 0.8852], ["Al", 0.6838, 0.3639, 0.5112], ["Al", 0.5342, 0.5014, 0.6317], ["La", 0.6177, 0.9317, 0.2174], ["Al", 0.1952, 0.0987, 0.1445], ["Al", 0.7526, 0.6647, 0.0237], ["Al", 0.3449, 0.6292, 0.542], ["O", 0.2886, 0.2664, 0.4823], ["O", 0.3201, 0.7479, 0.434], ["O", 0.8612, 0.395, 0.8975], ["O", 0.8788, 0.9819, 0.0972], ["Al", 0.0602, 0.2932, 0.7289], ["O", 0.4717, 0.2021, 0.7464], ["O", 0.0317, 0.4373, 0.6749], ["Al", 0.4885, 0.8032, 0.6804], ["Al", 0.925, 0.126, 0.1405], ["O", 0.6951, 0.5124, 0.592], ["O", 0.5333, 0.3695, 0.5382], ["O", 0.9099, 0.2315, 0.7449], ["O", 0.0904, 0.885, 0.6107], ["Al", 0.4227, 0.7228, 0.0546], ["Al", 0.9753, 0.37, 0.9916], ["O", 0.8309, 0.0505, 0.8593], ["Al", 0.1892, 0.8458, 0.9849], ["Al", 0.1101, 0.572, 0.6665], ["O", 0.3277, 0.777, 0.66], ["O", 0.674, 0.2372, 0.904], ["O", 0.2167, 0.0389, 0.4718], ["O", 0.2863, 0.1144, 0.2721], ["La", 0.7057, 0.7069, 0.5026], ["O", 0.3727, 0.5243, 0.4144], ["Al", 0.9358, 0.8314, 0.0996], ["O", 0.2275, 0.5727, 0.7738], ["Al", 0.4236, 0.4382, 0.0317], ["Al", 0.4375, 0.0658, 0.6698], ["O", 0.1993, 0.5831, 0.2828], ["La", 0.3093, 0.1441, 0.8957], ["La", 0.9969, 0.2176, 0.3983], ["O", 0.0002, 0.6667, 0.7085], ["O", 0.466, 0.7034, 0.8082], ["Al", 0.8698, 0.6037, 0.2439], ["O", 0.2302, 0.9927, 0.0335], ["Al", 0.9016, 0.8551, 0.3764], ["Al", 0.2198, 0.1716, 0.5888], ["O", 0.5141, 0.503, 0.2247], ["Al", 0.5441, 0.3418, 0.2349], ["O", 0.8474, 0.5724, 0.0935], ["Al", 0.5917, 0.2922, 0.7823], ["O", 0.2043, 0.8462, 0.827], ["O", 0.6581, 0.348, 0.3528], ["O", 0.1035, 0.8156, 0.3693], ["O", 0.2936, 0.7275, 0.976], ["Al", 0.7112, 0.2035, 0.3151], ["O", 0.8151, 0.2712, 0.4941], ["O", 0.7523, 0.8895, 0.4003], ["Al", 0.5409, 0.9543, 0.9217], ["O", 0.9122, 0.2249, 0.0231], ["O", 0.6629, 0.0266, 0.039], ["O", 0.6971, 0.2971, 0.6743], ["O", 0.4162, 0.3181, 0.3175], ["Al", 0.3531, 0.0376, 0.3954], ["O", 0.1478, 0.3371, 0.3053], ["O", 0.1823, 0.6136, 0.5381], ["Al", 0.0996, 0.9405, 0.4625], ["O", 0.9697, 0.5121, 0.3064], ["O", 0.4776, 0.5802, 0.9967], ["Al", 0.4202, 0.7823, 0.3306], ["O", 0.4937, 0.8578, 0.0321], ["O", 0.3261, 0.3903, 0.91], ["O", 0.0668, 0.8041, 0.0487], ["Al", 0.671, 0.9856, 0.5004], ["O", 0.4641, 0.9461, 0.7692], ["La", 0.846, 0.5211, 0.7518], ["Al", 0.7786, 0.9514, 0.9701], ["O", 0.5466, 0.4532, 0.7834], ["O", 0.0765, 0.4347, 0.0918], ["O", 0.826, 0.7991, 0.9914], ["O", 0.0596, 0.1146, 0.2016]]}, "run_times": ["r²SCAN and HSE06 on the channel's crystal in our DFT code (4 atoms): 11 s on 16 vCPUs (Intel Xeon).", "melt and quench of the insulator on the channel with PET-MAD, 10 runs (302 atoms): 1,543 to 2,186 s each on 16 vCPUs (AMD EPYC).", "r²SCAN relaxation of the stack in our DFT code, 10 runs (392 atoms): 462 to 1,140 s each on 16 vCPUs (AMD EPYC, Intel Xeon).", "melt, quench and vibrations of the glass with PET-MAD, on its energy's gradient, 6 runs (120 atoms): 4,517 to 4,738 s each on 4 vCPUs (AMD EPYC).", "r²SCAN relaxation of the glass in our DFT code, 6 runs (120 atoms): 116 to 325 s each on 16 vCPUs (AMD EPYC, Intel Xeon).", "levels of the glass in our DFT code, once with HSE06 and twice with dielectric-dependent PBE0, 6 runs (120 atoms): 191 to 395 s each on 16 vCPUs (AMD EPYC, Intel Xeon)."]}